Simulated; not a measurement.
{"series": "Capture at the levels of Pd_Ge in germanium", "what_changes": "the charge", "about": "These values are gathered from the members' own records, and the series may have further members that aren't given here. A pair of members is compared in the methods that have both. The methods disagree on it if two put it in opposite orders, each by more than any stated margin, and it's otherwise too close to tell if one is within that margin. Signs are counted likewise. A percentage is null where the mean size is within the margin. Agreement between methods doesn't show that they're right.", "quantities": [{"quantity": "the level above the valence band, in eV", "methods_and_checks": ["DFT, in supercells of 120 to 224 sites, with the screened hybrid HSE06, r²SCAN with 1/ε∞ of exact exchange (DD-r²SCAN), the middle-range hybrid HISS and plain r²SCAN. Each has its own band edges and its own curves, along the line between the two charges' minima. A small v is a vacancy. HSE06's levels passed their lab check, missing 55 measured ones, mostly in Si, Ge and GaN, by 0.13 eV on average (10% of the gap), while HISS's and r²SCAN's failed it. HSE06's differences within a host missed by 0.14 eV, nearly their own mean size, its only three in oxides were about 0.4 eV too shallow, and no gate oxide or silicon nitride was checked."], "members": [{"member": "(+1/0)", "note": "Its own record has further notes. It's outside the gap in r²SCAN.", "HSE06": 0.03, "DD-r²SCAN": 0.06, "r²SCAN": -0.02}, {"member": "(0/-1)", "note": "Its own record has further notes.", "HSE06": 0.45, "HISS": 0.55, "r²SCAN": 0.34}, {"member": "(-1/-2)", "note": "Its own record has further notes. It's outside the gap in r²SCAN.", "HSE06": 0.66, "DD-r²SCAN": 0.63, "HISS": 0.82, "r²SCAN": 0.54}]}, {"quantity": "the mean of the two charges' relaxation energies, in eV", "methods_and_checks": ["DFT, in supercells of 120 to 224 sites, with the screened hybrid HSE06, r²SCAN with 1/ε∞ of exact exchange (DD-r²SCAN), the middle-range hybrid HISS and plain r²SCAN. Each has its own band edges and its own curves, along the line between the two charges' minima. A small v is a vacancy. These missed their lab check: 20 in HSE06, mostly in GaN, were too large by 0.17 eV on average (53% of their mean), as an offset and not a factor, though changes within a host were good to 28%."], "members": [{"member": "(+1/0)", "note": "Its own record has further notes."}, {"member": "(0/-1)", "note": "Its own record has further notes."}, {"member": "(-1/-2)", "note": "Its own record has further notes."}]}, {"quantity": "the classical barrier to capturing an electron, in eV, where the level is in the gap and the curves give one under 2.5", "methods_and_checks": ["DFT, in supercells of 120 to 224 sites, with the screened hybrid HSE06, r²SCAN with 1/ε∞ of exact exchange (DD-r²SCAN), the middle-range hybrid HISS and plain r²SCAN. Each has its own band edges and its own curves, along the line between the two charges' minima. A small v is a vacancy. These missed their lab check: half of 16 in HSE06 were 0.12 to 2.3 eV where the measured activation energy is under 0.09, so a high one doesn't show that the real capture is slow."], "members": [{"member": "(+1/0)", "note": "Its own record has further notes. HSE06's rests on an extended curve."}, {"member": "(0/-1)", "note": "Its own record has further notes. HSE06's and HISS's rest on an extended curve."}, {"member": "(-1/-2)", "note": "Its own record has further notes.", "HSE06": 0.0, "DD-r²SCAN": 0.0, "HISS": 0.07}]}, {"quantity": "the classical barrier to capturing a hole, in eV, where the level is in the gap and the curves give one under 2.5", "methods_and_checks": ["DFT, in supercells of 120 to 224 sites, with the screened hybrid HSE06, r²SCAN with 1/ε∞ of exact exchange (DD-r²SCAN), the middle-range hybrid HISS and plain r²SCAN. Each has its own band edges and its own curves, along the line between the two charges' minima. A small v is a vacancy. These missed their lab check: half of 16 in HSE06 were 0.12 to 2.3 eV where the measured activation energy is under 0.09, so a high one doesn't show that the real capture is slow."], "members": [{"member": "(+1/0)", "note": "Its own record has further notes.", "HSE06": 0.01, "DD-r²SCAN": 0.0, "HISS": 0.0}, {"member": "(0/-1)", "note": "Its own record has further notes. HSE06's is not found, as the level stops moving. DD-r²SCAN's rests on an extended curve."}, {"member": "(-1/-2)", "note": "Its own record has further notes. HSE06's, DD-r²SCAN's and HISS's rest on an extended curve."}]}]}